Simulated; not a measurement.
{"material": "amorphous Si₅₁B₃₅La₁₄ oxide", "family": "silicate glasses and oxynitrides", "design": {"base": "Si", "second": "La", "second_percent": 14, "third": "B", "third_percent": 35, "fourth": null, "fourth_percent": 0, "nitrogen": 0}, "nominal_atomic_percent": {"B": 12.7, "La": 5.08, "O": 63.7, "Si": 18.51}, "method": "One cell of this glass, which learned potentials quenched from the melt and DFT then relaxed. One cell's values scatter about the glass's. Springs kept the hot anions from pairing. So fast a quench leaves more disorder than a real glass has, and the composition may really crystallise or unmix. VASP then calculated the cells in r²SCAN+rVV10 at one k-point, without spin. A cell counts as relaxed if no force is over 0.15 eV/Å. A learned potential proposes how the ions follow a strain or a field, and directions in which it slides are pinned. That can leave one cell's modulus a fifth too high. The moduli are Voigt's averages, an upper bound. Neighbours are counted within 1.32 times the cation's usual distance to its three nearest anions, and their means are over the cations. The mean bond length averages each kind of bond's median. The formation energy is from the elements' crystals and molecules, whose runs had their own cutoff and k-meshes, with no correction. The electrons' responses are plain r²SCAN's. The spectrum is of independent electrons on a finer mesh, with the empty bands raised by HSE06's shift. Tauc's line is fitted where α is 30,000 to 200,000 per cm, and no gap is given where it ends well below the cells' lowest transitions. The index is at 633 nm, from ε∞ in a finite field, with that spectrum's dispersion.", "check_against_measurements": {"summary": "Against measurements on dense films and bulk glasses of oxides and oxynitrides, this method's mean error, and its root-mean-square error in a change, were: density 1% low and 5% (45 cases); Young's modulus 18% low and 21% (29 cases); index 1% high and 3% (34 cases); dielectric constant κ 3% low and 37% (76 cases); Tauc gap 13% low and 23% (31 cases, and 1 with no value). Over amorphous materials of all sorts, they were 1% high and 2% for 50 bond lengths, and 1% high and 13% for 53 coordination numbers. No formation energy or thermal conductivity was compared.", "properties": {"density": {"bar": "met", "least_change_taken_as_resolved": "12%"}, "Young's modulus": {"bar": "missed, with an error in a change of 21% (23% among films), against a bar of 11% and 64% for predicting no change", "least_change_taken_as_resolved": "26%"}, "refractive index": {"bar": "missed, with an error in a change of 4.1% among films, against a bar of 3.5% and 19% for predicting no change", "least_change_taken_as_resolved": "7%"}, "dielectric constant κ": {"bar": "missed, with an error in a change of 37% (45% among films), against a bar of 15% and 90% for predicting no change", "least_change_taken_as_resolved": "57%"}, "Tauc gap": {"bar": "missed, with an error in a change of 23%, against a bar of 9% and 39% for predicting no change", "least_change_taken_as_resolved": "26%"}, "mean bond length": {"bar": "missed, with an error in a change of 2.7% among films, against a bar of 2% and 22% for predicting no change", "least_change_taken_as_resolved": "4%"}, "mean coordination number": {"bar": "missed, with an error in a change of 13% (15% among films), against a bar of 10% and 69% for predicting no change", "least_change_taken_as_resolved": "17%"}}}, "atoms_in_the_cell": {"B": 13, "La": 5, "O": 65, "Si": 19}, "density_g_per_cm3": 2.669, "youngs_modulus_gpa": 38.044, "mean_coordination": 4.0, "mean_bond_length_angstrom": 1.742, "formation_energy_ev_per_atom": -2.904, "static_dielectric_constant": 5.581, "refractive_index": 1.53, "tauc_gap_ev": 6.718, "bulk_modulus_gpa": 24.276, "shear_modulus_gpa": 15.355, "electronic_dielectric_constant": 2.316, "hse06_gap_between_levels_at_gamma_ev": 6.203, "failures": [], "structure_from_the_learned_potential": {"cubic_cell_side_angstrom": 11.391, "positions_angstrom": {"B": [[10.863, 0.218, 1.395], [0.74, 10.01, 0.466], [3.644, 3.739, 2.569], [10.511, 1.781, 10.911], [7.101, 8.78, 0.541], [7.29, 6.755, 5.732], [1.521, 6.549, 1.979], [10.225, 5.591, 8.702], [7.462, 9.072, 5.354], [2.652, 4.141, 6.818], [9.46, 9.798, 6.084], [3.407, 0.642, 8.14], [0.894, 10.249, 2.777]], "La": [[11.291, 0.025, 8.745], [4.898, 7.287, 2.599], [2.119, 2.806, 0.056], [6.062, 3.745, 0.047], [10.533, 1.259, 4.898]], "O": [[2.327, 3.405, 2.887], [4.778, 8.479, 8.077], [2.825, 6.676, 1.911], [4.004, 9.991, 10.284], [1.328, 9.614, 1.638], [1.859, 8.422, 5.979], [7.973, 7.716, 0.342], [0.714, 6.173, 3.116], [7.952, 5.61, 5.497], [9.418, 6.572, 2.176], [8.582, 5.153, 0.132], [2.117, 6.901, 8.17], [0.407, 1.57, 10.328], [1.334, 9.91, 3.989], [10.875, 10.556, 0.485], [3.804, 4.155, 7.566], [1.458, 4.519, 7.388], [8.367, 3.821, 3.687], [9.734, 4.481, 8.138], [6.931, 1.844, 10.635], [8.309, 2.93, 1.341], [10.595, 1.456, 1.0], [9.533, 9.425, 9.345], [2.455, 9.523, 8.229], [8.518, 9.911, 5.059], [0.056, 5.624, 9.324], [6.402, 3.438, 5.382], [0.141, 8.574, 8.088], [7.414, 9.879, 11.132], [7.205, 8.626, 8.807], [7.367, 7.795, 4.805], [6.575, 9.435, 6.336], [3.023, 1.382, 7.067], [6.072, 8.749, 1.376], [8.852, 1.227, 3.425], [2.668, 3.824, 5.497], [4.554, 3.952, 3.587], [0.145, 3.243, 4.463], [10.639, 4.363, 1.646], [10.668, 1.92, 7.471], [2.858, 0.651, 0.483], [6.401, 2.224, 3.003], [3.24, 10.704, 5.49], [1.962, 1.476, 4.689], [4.591, 1.559, 4.85], [8.943, 3.158, 6.076], [2.563, 0.554, 9.238], [9.522, 0.924, 10.202], [1.436, 10.093, 10.686], [0.573, 6.582, 0.915], [9.538, 6.774, 8.602], [6.712, 5.834, 1.798], [7.665, 11.245, 8.923], [10.373, 10.719, 6.403], [3.989, 2.837, 10.022], [6.578, 6.894, 6.891], [3.758, 8.54, 4.11], [5.313, 5.019, 9.683], [9.289, 8.607, 6.804], [8.208, 2.388, 8.43], [2.546, 4.872, 9.772], [10.104, 3.16, 10.775], [11.378, 11.312, 2.673], [4.465, 11.167, 8.032], [3.995, 3.762, 1.283]], "Si": [[5.471, 2.772, 4.237], [4.024, 4.231, 9.202], [2.62, 9.332, 4.841], [2.808, 11.047, 10.66], [10.896, 5.933, 2.02], [1.519, 5.494, 8.689], [9.468, 2.976, 7.623], [1.704, 3.114, 4.393], [8.1, 6.35, 1.192], [8.029, 2.446, 2.869], [9.949, 8.276, 8.244], [7.931, 9.819, 9.621], [8.003, 1.305, 9.625], [6.283, 8.353, 7.523], [7.903, 4.042, 5.205], [1.651, 8.301, 7.556], [3.261, 0.914, 5.504], [9.458, 3.867, 0.651], [4.005, 9.737, 8.677]]}}, "structure_relaxed_by_dft": {"cubic_cell_side_angstrom": 11.444, "positions_angstrom": {"B": [[10.925, 0.241, 1.375], [0.861, 10.077, 0.485], [3.653, 3.708, 2.573], [10.51, 1.844, 10.993], [7.052, 8.828, 0.509], [7.488, 6.834, 5.721], [1.357, 6.548, 1.953], [10.305, 5.604, 8.76], [7.81, 9.165, 5.376], [2.636, 4.113, 6.799], [9.779, 9.851, 6.197], [3.33, 0.678, 8.144], [0.834, 10.293, 2.825]], "La": [[11.396, 0.084, 8.845], [4.702, 7.38, 2.446], [2.193, 2.789, 0.005], [6.066, 3.734, 11.441], [10.54, 1.224, 4.948]], "O": [[2.316, 3.409, 2.858], [4.928, 8.684, 7.935], [2.663, 6.619, 1.818], [4.169, 10.113, 10.232], [1.344, 9.674, 1.702], [1.796, 8.483, 6.062], [7.908, 7.737, 0.366], [0.583, 6.203, 3.135], [8.017, 5.62, 5.494], [9.301, 6.603, 2.253], [8.466, 5.153, 0.23], [2.168, 6.908, 8.196], [0.379, 1.7, 10.418], [1.204, 9.944, 4.06], [11.081, 10.694, 0.402], [3.8, 4.082, 7.543], [1.465, 4.539, 7.384], [8.332, 3.789, 3.71], [9.772, 4.514, 8.192], [6.954, 1.83, 10.661], [8.238, 2.887, 1.383], [10.578, 1.473, 1.016], [9.617, 9.483, 9.456], [2.561, 9.55, 8.272], [8.89, 10.01, 5.133], [0.102, 5.599, 9.353], [6.402, 3.458, 5.432], [0.238, 8.617, 8.309], [7.442, 9.915, 11.161], [7.312, 8.694, 8.803], [7.769, 7.884, 4.853], [6.861, 9.554, 6.295], [2.82, 1.339, 7.069], [5.976, 8.833, 1.293], [8.876, 1.202, 3.464], [2.619, 3.785, 5.479], [4.54, 3.864, 3.616], [0.11, 3.182, 4.428], [10.524, 4.383, 1.743], [10.688, 1.933, 7.521], [2.976, 0.656, 0.46], [6.39, 2.126, 3.119], [3.194, 10.718, 5.487], [1.967, 1.441, 4.614], [4.585, 1.544, 5.0], [8.965, 3.185, 6.114], [2.557, 0.553, 9.297], [9.57, 0.955, 10.252], [1.622, 10.084, 10.796], [0.355, 6.609, 0.931], [9.651, 6.817, 8.711], [6.581, 5.924, 1.853], [7.745, 11.299, 8.956], [10.701, 10.761, 6.539], [4.034, 2.806, 10.004], [6.702, 7.02, 6.832], [3.595, 8.532, 4.071], [5.334, 5.002, 9.666], [9.521, 8.682, 6.918], [8.246, 2.417, 8.481], [2.592, 4.844, 9.758], [10.03, 3.204, 10.886], [11.373, 11.354, 2.671], [4.447, 11.338, 7.984], [4.026, 3.776, 1.287]], "Si": [[5.464, 2.729, 4.326], [4.059, 4.198, 9.171], [2.517, 9.354, 4.872], [2.939, 11.093, 10.695], [10.779, 5.961, 2.084], [1.555, 5.496, 8.697], [9.499, 3.011, 7.661], [1.676, 3.076, 4.353], [7.994, 6.39, 1.257], [8.0, 2.393, 2.92], [10.092, 8.322, 8.392], [8.005, 9.873, 9.667], [8.052, 1.316, 9.66], [6.452, 8.486, 7.463], [7.911, 4.051, 5.235], [1.7, 8.342, 7.652], [3.204, 0.879, 5.517], [9.372, 3.871, 0.727], [4.115, 9.867, 8.62]]}}, "run_times": ["melt and quench on the learned potential PET-MAD-S 1.6 (with VASP's single points, to correct its pressure), 6 runs (99 to 102 atoms): 5,632 to 7,061 s each on 4 vCPUs (AMD EPYC).", "r²SCAN+rVV10 relaxation in VASP, 6 runs (99 to 102 atoms): 254 to 2,240 s each on 16 vCPUs (AMD EPYC, Intel Xeon).", "r²SCAN response to a field in VASP, 4 runs (99 to 102 atoms): 885 to 1,916 s each on 16 vCPUs (AMD EPYC, Intel Xeon).", "r²SCAN+rVV10 force constants in VASP, 4 runs (99 to 102 atoms): 544 to 781 s each on 16 vCPUs (AMD EPYC, Intel Xeon).", "r²SCAN+rVV10 elastic constants in VASP, 6 runs (99 to 102 atoms): 915 to 1,192 s each on 16 vCPUs (AMD EPYC, Intel Xeon).", "HSE06 levels in VASP, 4 runs (99 to 102 atoms): 130 to 228 s each on 16 vCPUs (AMD EPYC, Intel Xeon).", "r²SCAN optical spectrum in VASP, 4 runs (99 to 102 atoms): 359 to 1,158 s each on 16 vCPUs (AMD EPYC)."]}